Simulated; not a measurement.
{"formula": "AgI", "space_group": "P6_3mc", "property": "each d shell's own U and V, and the gap and moments with them", "method": {"name": "linear response for U and V, starting from the crystal as relaxed in r²SCAN+rVV10", "program": "dft", "settings": {"element": "Ag"}, "run_in": "PBEsol+U+V", "as_run": ["Linear response in the DFT code, in PBEsol, gives this crystal no U. Ag has a full d shell, with every orbital at least 98% filled, and a full shell barely responds to a shift of its levels, so that a U from it would mean nothing."], "in_general": "U, the repulsion within a d shell, and V, that with the ligands' p shells, come from their occupations' response to shifted levels, self-consistently in PBEsol, on the ground state's structure and magnetic order. A U belongs to its functional and orbitals, here the 2+ ions'. Gaps missed measured ones by 0.7 eV on average. A 3d oxide's valence top can be falsely O p, as in LiCoO₂. The DFT code calculates the states, their responses and each U and V. Our own scripts take means, gaps and orbitals' shares from its outputs, and the middle of any V that it gives only as a range."}, "values": {"mean_U_by_linear_response_in_eV": null, "mean_V_to_the_ligands_by_linear_response_in_eV": null, "band_gap_by_PBEsol+U+V_in_eV": null, "largest_moment_of_an_atom_by_PBEsol+U+V_in_μB": null, "d_share_of_the_valence-band_top_by_PBEsol+U+V_in_%": null}, "structure": {"cell": {"a": 4.605, "c": 7.538}, "sites": [["Ag", "2b", "1/3", "2/3", 0], ["I", "2b", "1/3", "2/3", 0.3742]], "relaxed_in": "r²SCAN+rVV10", "starting_structure": "a measured one from the Crystallography Open Database"}, "notes_on_the_results": {"notes": ["Linear response in the DFT code, in PBEsol, gives this crystal no U. Ag has a full d shell, with every orbital at least 98% filled, and a full shell barely responds to a shift of its levels, so that a U from it would mean nothing."]}, "run_times": {"this_calculation": ["PBEsol+U+V ground state (4 atoms, 18 k-points): 1 s on 4 vCPUs (AMD EPYC)."]}}